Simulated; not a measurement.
{"guest": "W", "face": "NiAl(110)", "about": "W in place of Al, from the face inwards. That bears on whether it gathers at the face of a growing film of NiAl, or is buried in it. The face was cut from the crystal with a = 2.88 Å, with Al and Ni outermost.", "method": "Plane-wave PAW DFT in VASP 6.6.1, with its usual datasets at 450 eV. rev-vdW-DF2 made the structures, from the proposals of the learned potential PET-MAD. RPBE, BEEF-vdW and r²SCAN+rVV10 are single points on those, with all lengths scaled to each one's own lattice. The face is an ideal one, in a small cell with no other defect, and energies are electronic unless they say otherwise. The slab is Al36Ni36, 10.3 Å thick with its lowest 24 atoms held, in a cell of 0.70 nm² by 23.7 Å. Its k-mesh is 3×3 for structures and 4×4 shifted for energies, which are extrapolated from a Gaussian smearing of 0.2 eV, and have a dipole correction. The slab's runs have no spin, and each state was tested for a magnet from one start in rev-vdW-DF2. Against rev-vdW-DF2's, lengths are +1.3% in RPBE, +0.7% in BEEF-vdW, -0.7% in r²SCAN+rVV10. The guest is counted from solid W, and the atom that it replaces from solid Al, which needn't be in equilibrium with this compound.", "search": "One Al atom was replaced in each of 3 of its planes. At each site, PET-MAD relaxed 32 starts up to 1.5 Å off the site, and DFT the lowest one or two that stayed within 2.4 Å of it and left the other atoms on theirs. Any structure in which whole planes of the film had slid was set aside, even if lower, since these values are for the unfaulted film. The guest may be lower between the atoms, on top of the face, or where a neighbour has filled the site, none of which is sought here, and nor is any barrier.", "known_errors": ["Our check against measurements, mostly quoted ones, had only lone atoms in pure metals, with no halogen and only two on a lattice site. It added the interstitials' zero-point energies. For the deepest H's energy against the enthalpy of solution in the bulk, in 14 cases (H), rev-vdW-DF2 was off by a mean 0.11 eV (24% of their mean size), and by 21% in the changes between them, which met our mark. The first figure is 42% in RPBE, 52% in BEEF-vdW and 23% in r²SCAN+rVV10. For the face's state against the deepest, beside the enthalpy of segregation, in 15 cases (C, S, Si and H), rev-vdW-DF2 was off by a mean 0.29 eV (23% of their mean size), and by 56% in the changes between them, which missed our mark. The first figure is 25% in RPBE, 25% in BEEF-vdW and 30% in r²SCAN+rVV10. Those on a lattice site were off by 0.70 eV (50%) and 0.75 eV (79%), against measurements that we had marked beforehand as weak.", "In random samples, the differences between a case's states and tops moved by a mean 0.01 eV (1% of their mean size) and at most 0.10 eV, in 174 cases, with two more k-points each way in rev-vdW-DF2. Lone atoms' formation energies then moved by a mean 0.01 eV (1% of their mean size) and at most 0.14 eV, in 171 cases. The Bader charges' grid wasn't tested.", "Our DFT code, a second code with its own datasets, differed on the energies between states and tops by a mean 0.02 eV (1% of their mean size) and at most 0.14 eV, in 122 cases, and in r²SCAN+rVV10 by a mean 0.02 eV (1% of their mean size) and at most 0.15 eV, in 122 cases. It didn't repeat the formation energies.", "On lattice sites, a larger slab moved those differences in rev-vdW-DF2 by a mean 0.11 eV (13% of their mean size) and at most 0.53 eV, in 18 cases, and the formation energies by a mean 0.09 eV (5% of their mean size) and at most 0.59 eV, in 20 cases.", "Between the atoms, a larger slab moved those differences in rev-vdW-DF2 by a mean 0.08 eV (4% of their mean size) and at most 0.37 eV, in 9 cases, and the formation energies by a mean 0.05 eV (4% of their mean size) and at most 0.20 eV, in 9 cases.", "With three times the starts, on the same potential, 1 of 119 states and 1 of 15 tops were new or over 0.05 eV lower."], "sites": [{"site_under_the_outermost_atoms_Å": 0.0, "the_guest_lies": "in the site", "formation_energy_eV": {"rev-vdW-DF2": 2.72, "RPBE": 2.59, "BEEF-vdW": 2.73, "r²SCAN+rVV10": 2.83, "range": "0.24 eV, 9% of their mean size", "signs": "agree"}, "energy_over_that_at_4.2_Å_eV": {"rev-vdW-DF2": 0.34, "RPBE": 0.28, "BEEF-vdW": 0.28, "r²SCAN+rVV10": 0.24, "range": "0.10 eV, 35% of their mean size", "signs": "agree"}, "in_rev-vdW-DF2": {"move_off_the_site_Å": 0.05, "height_over_the_clean_face's_outermost_atoms_Å": -0.05, "nearest_neighbours_Å": {"Ni": [2.48, 2.48, 2.49, 2.49, 2.49, 2.49], "Al": [2.85, 2.85, 2.93, 2.93]}, "bader_charge_e": 0.3, "largest_move_of_a_film_atom_Å": 0.07, "it_and_its_neighbours_Å": "W 0.00 0.00 -0.05; Ni 0.46 -1.30 -2.11; Ni -0.46 1.30 -2.11; Ni -1.45 -2.02 -0.17; Ni 1.45 2.02 -0.17; Ni 2.40 -0.66 -0.17; Ni -2.40 0.66 -0.17; Al -0.95 2.69 0.04; Al 0.95 -2.69 0.04; Al -1.94 -0.69 -2.13; Al 1.94 0.69 -2.13"}}, {"site_under_the_outermost_atoms_Å": 2.1, "the_guest_lies": "in the site", "formation_energy_eV": {"rev-vdW-DF2": 1.98, "RPBE": 1.92, "BEEF-vdW": 2.06, "r²SCAN+rVV10": 2.16, "range": "0.24 eV, 12% of their mean size", "signs": "agree"}, "energy_over_that_at_4.2_Å_eV": {"rev-vdW-DF2": -0.4, "RPBE": -0.39, "BEEF-vdW": -0.38, "r²SCAN+rVV10": -0.44, "range": "0.06 eV, 15% of their mean size", "signs": "agree"}, "in_rev-vdW-DF2": {"move_off_the_site_Å": 0.08, "height_over_the_clean_face's_outermost_atoms_Å": -2.05, "nearest_neighbours_Å": {"Ni": [2.41, 2.41, 2.5, 2.5, 2.5, 2.5, 2.54, 2.54], "Al": [2.91, 2.91, 2.91, 2.91, 2.93, 2.93]}, "bader_charge_e": 0.37, "largest_move_of_a_film_atom_Å": 0.07, "it_and_its_neighbours_Å": "W 0.00 0.00 -2.05; Ni -0.50 1.40 -0.15; Ni 0.50 -1.40 -0.15; Ni -1.43 -2.05 -2.14; Ni 1.43 2.05 -2.14; Ni -2.40 0.69 -2.13; Ni 2.40 -0.69 -2.13; Ni 0.48 -1.37 -4.13; Ni -0.48 1.37 -4.13; Al -1.94 -0.69 0.01; Al 1.94 0.69 0.01; Al 0.97 -2.74 -2.11; Al -0.97 2.74 -2.11; Al 1.91 0.68 -4.16; Al -1.92 -0.68 -4.16"}}, {"site_under_the_outermost_atoms_Å": 4.2, "the_guest_lies": "in the site", "formation_energy_eV": {"rev-vdW-DF2": 2.38, "RPBE": 2.31, "BEEF-vdW": 2.44, "r²SCAN+rVV10": 2.59, "range": "0.28 eV, 12% of their mean size", "signs": "agree"}, "in_rev-vdW-DF2": {"move_off_the_site_Å": 0.05, "height_over_the_clean_face's_outermost_atoms_Å": -4.12, "nearest_neighbours_Å": {"Ni": [2.48, 2.48, 2.5, 2.5, 2.51, 2.51, 2.52, 2.52], "Al": [2.89, 2.89, 2.89, 2.89, 2.91, 2.91]}, "bader_charge_e": 0.32, "largest_move_of_a_film_atom_Å": 0.07, "it_and_its_neighbours_Å": "W 0.00 0.00 -4.12; Ni 0.48 -1.36 -2.10; Ni -0.48 1.36 -2.10; Ni -2.41 0.68 -4.13; Ni 2.41 -0.68 -4.13; Ni -1.45 -2.04 -4.14; Ni 1.45 2.04 -4.14; Ni 0.47 -1.35 -6.19; Ni -0.47 1.35 -6.19; Al -1.93 -0.68 -2.08; Al 1.93 0.68 -2.08; Al 0.96 -2.73 -4.15; Al -0.96 2.73 -4.15; Al 1.93 0.68 -6.19; Al -1.93 -0.68 -6.19"}}], "run_times": ["rev-vdW-DF2 single points on a crystal at several volumes in VASP, 3 runs (1 to 2 atoms): 364 to 403 s each on 16 vCPUs (AMD EPYC).", "RPBE single points on a crystal at several volumes in VASP, 3 runs (1 to 2 atoms): 19 to 28 s each on 16 vCPUs (AMD EPYC).", "BEEF-vdW single points on a crystal at several volumes in VASP, 3 runs (1 to 2 atoms): 228 to 385 s each on 16 vCPUs (AMD EPYC, Intel Xeon).", "r²SCAN+rVV10 single points on a crystal at several volumes in VASP, 3 runs (1 to 2 atoms): 86 to 100 s each on 16 vCPUs (AMD EPYC).", "a search with the learned potential PET-MAD, 4 runs (72 atoms): 52 to 79 s each on 16 vCPUs (AMD EPYC).", "rev-vdW-DF2 relaxation of a slab in VASP, with the learned potential PET-MAD choosing the steps, 5 runs (72 atoms): 634 to 990 s each on 16 vCPUs (AMD EPYC).", "rev-vdW-DF2 single point on a slab in VASP, with Bader's charges by critic2, 4 runs (72 atoms): 453 to 623 s each on 16 vCPUs (AMD EPYC, Intel Xeon).", "RPBE, BEEF-vdW and r²SCAN+rVV10 single points on a slab in VASP, 4 runs (72 atoms): 1,981 to 4,034 s each on 16 vCPUs (AMD EPYC).", "rev-vdW-DF2 test for spin in VASP, 4 runs (72 atoms): 1,270 to 2,155 s each on 16 vCPUs (AMD EPYC)."]}